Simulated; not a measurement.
{"formula": "ThNF", "space_group": "R-3m", "property": "point defect", "of": {"defect": "Y on Th's site"}, "method": {"name": "HSE06 supercell at one k-point, with the atoms held where r²SCAN left them after a search in PBEsol, and corrected for its size", "program": "VASP 6.6.1, with our DFT code for the band gap and the permittivities, and pydefect 0.10.1 for the correction"}, "notes": ["Charges from +1 to −1 were calculated, in a supercell of 66 atoms whose images lie 10.6 Å apart. There, at one mean-value k-point, away from Γ, VASP relaxed eight defect structures with PBEsol, and then, with r²SCAN, the best at each charge that the defect held. A relaxation stops, often at its first step in the second functional, once it is predicted to gain under 4 meV more in the first or 8 meV in the second, and that gain is counted. One that runs out of steps may have up to 50 meV left. The size correction (after Kumagai and Oba) uses a static permittivity of 16 to 20 by axis.", "Only the nearest neighbours are listed, so longer bonds may be left out.", "The remaining notes are on the crystal's structure and ground state.", "The gap in r²SCAN is typically 20 to 30% too narrow, by our tests."], "caution": "Some of these results are doubtful; see the notes after them.", "values": {"host_band_gap_eV": 3.29, "stable_charges": [0, -1], "transition_levels": [{"charges": "0/-1", "above_valence_band_eV": 0.04, "below_conduction_band_eV": 3.24, "kind": "shallow acceptor"}]}, "structure": {"cell": {"a": 4.008, "c": 20.323}, "sites": [["Th", "6c", 0, 0, 0.2387], ["N", "6c", 0, 0, 0.1223], ["F", "6c", 0, 0, 0.3681]], "relaxed_in": "r²SCAN", "starting_structure": "a calculated one from the Materials Project"}, "ground_state": {"method": "r²SCAN", "program": "our DFT code", "energy_above_hull_meV_per_atom": 0, "magnetic_order": "none"}, "notes_on_the_results": {"notes": ["VASP then ran HSE06 on two of the defect's structures and on the perfect cell, with the atoms held. Those are the states that were stable in r²SCAN or might become so, and the hybrid hasn't tested any other charge. The valence-band top is the perfect cell's highest level, moved by r²SCAN's step from its k-point to the true top, and the gap of 3.3 eV is HSE06's by our DFT code. These values leave out spin–orbit coupling, which narrows the ground state's gap by 0.02 eV.", "As the Fermi level rises through the gap, the defect's charge goes from 0 to −1. (0/−1) is shallow: no deeper state of its hole was found, and a hydrogen-like model with a calculated band mass of 1.1 free-electron masses binds it by roughly 0.043 eV. No positive state was found to be stable in the gap.", "Counting from the valence-band top, the study from r²SCAN's energies, in the same gap, has (0/−1) shallow, about 0.043 eV from the valence-band top by a hydrogen-like model.", "At a charge of −1, it has 4 N at 2.33 to 2.38 Å and 4 F at 2.65 to 2.72 Å, where Th had 4 N at 2.38 Å and 4 F at 2.62 Å.", "In HSE06 some of the charge is in a band at a charge of 0, so that state is left out.", "Much of the conduction-band bottom lies on Th, whose 5f levels r²SCAN misplaces, so the defect's levels are less sure than usual.", "These further numbers aren't settled. A state at a charge of 0 isn't counted, since some of the charge is in a band. If it is counted, then by HSE06's own states, at 0 and −1, (0/−1) lies 0.15 eV above the valence-band top. The energy of so spread a hole depends on the cell. At its one k-point, the perfect crystal's highest filled level lies 0.03 eV below the valence-band top, and the hole gains up to 0.13 eV by exchange with itself.", "A shallow level's depth isn't the hybrid's own, since the model takes its mass and permittivity from the study in r²SCAN. HSE06 often makes so wide a gap too narrow, by a few tenths of an eV or, in the widest, by over 2 eV, so levels may lie further from one edge or both than is given, and one just inside the true gap may be missed."], "on_the_method": {"known_error": "Only two deep acceptors' levels were checked, which were 0.06 and 0.13 eV deeper than measured."}}, "run_times": {"this_property": ["Our DFT code, r²SCAN single point (6 atoms, 108 k-points): 3 s on 4 vCPUs (AMD EPYC).", "Our DFT code, HSE06 single point with band energies (6 atoms, 108 k-points, bands at 1 k-point): 15 s on 16 vCPUs (Intel Xeon).", "Our DFT code, r²SCAN single point with band energies (6 atoms, 196 k-points, bands at 4 k-points): 8 s on 4 vCPUs (Intel Xeon).", "Our DFT code, r²SCAN DFPT Γ-point phonons, permittivity and Born charges with their ground state (6 atoms, 196 k-points, further k-points of its own for the field's response): 20 s on 16 vCPUs (Intel Xeon).", "pydefect, finite-size charge corrections, 9 runs: 2 to 3 s each on 4 vCPUs, summing to 20 s.", "Its runs, timed or not, include those on the perfect crystal, and the semilocal search for the defect's structures."]}}